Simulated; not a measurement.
{"formula": "Rb2Sn(IO3)6", "space_group": "R-3", "property": "infrared spectrum", "method": {"name": "r²SCAN, from the harmonic vibrations at Γ and the Born charges", "program": "dft", "known_error": "In our tests of r²SCAN on 200 measured infrared and Raman lines of 41 crystals, half of the frequencies were within 1.6% and nine in ten within 7%, soft ones worst, but no intensity was compared with a measurement."}, "notes": ["By symmetry, the optical modes are 13Ag + 13Eg, seen in Raman spectra alone; and 13Au + 13Eu, seen in infrared spectra alone.", "Only a few kinds of bond are examined in naming a mode's motion, so it may also stretch others.", "The lines are at their harmonic, transverse frequencies. Stability away from Γ wasn't calculated. Intensities are areas, averaged over directions and for a mole of the formula as it's written. A relative one has the largest as 100, and is null where symmetry forbids the line. Brackets give the direction of the field that is absorbed. Only the main shares of the kinetic energy are given.", "The values leave out spin–orbit coupling.", "The remaining notes are on the crystal's structure and ground state.", "The gap in r²SCAN is typically 20 to 30% too narrow, by our tests."], "values": {"infrared_active_lines": 26, "strongest_line_cm-1": 697, "its_intensity_km_per_mol": 6347, "total_intensity_km_per_mol": 16974, "highest_polar_longitudinal_frequency_cm-1": 834, "lines": [{"frequency_cm-1": 51, "symmetry": "Ag", "relative_intensity": null, "raman_active": true, "kinetic_energy": "I 67%, O 32%", "motion": "shifts IO₃ groups"}, {"frequency_cm-1": 62, "symmetry": "Eg", "relative_intensity": null, "raman_active": true, "kinetic_energy": "Rb 52%, I 32%, O 16%"}, {"frequency_cm-1": 63, "symmetry": "Au (∥ c)", "relative_intensity": 2, "raman_active": false, "kinetic_energy": "Rb 48%, O 35%"}, {"frequency_cm-1": 71, "symmetry": "Eu (⊥ c)", "relative_intensity": 3, "raman_active": false, "kinetic_energy": "Rb 42%, I 35%, O 20%"}, {"frequency_cm-1": 80, "symmetry": "Eg", "relative_intensity": null, "raman_active": true, "kinetic_energy": "I 42%, O 33%, Rb 25%", "motion": "shifts IO₃ groups"}, {"frequency_cm-1": 85, "symmetry": "Ag", "relative_intensity": null, "raman_active": true, "kinetic_energy": "Rb 66%, I 29%"}, {"frequency_cm-1": 90, "symmetry": "Au (∥ c)", "relative_intensity": 1, "raman_active": false, "kinetic_energy": "I 30%, O 30%, Rb 29%"}, {"frequency_cm-1": 95, "symmetry": "Ag", "relative_intensity": null, "raman_active": true, "kinetic_energy": "I 62%, Rb 26%", "motion": "shifts IO₃ groups"}, {"frequency_cm-1": 100, "symmetry": "Eu (⊥ c)", "relative_intensity": 4, "raman_active": false, "kinetic_energy": "I 40%, O 29%, Rb 17%", "motion": "shifts IO₃ groups"}, {"frequency_cm-1": 105, "symmetry": "Eg", "relative_intensity": null, "raman_active": true, "kinetic_energy": "I 60%, O 23%, Rb 17%", "motion": "shifts IO₃ groups"}, {"frequency_cm-1": 107, "symmetry": "Eu (⊥ c)", "relative_intensity": 0, "raman_active": false, "kinetic_energy": "I 56%, Rb 24%, O 19%", "motion": "shifts IO₃ groups"}, {"frequency_cm-1": 113, "symmetry": "Au (∥ c)", "relative_intensity": 0, "raman_active": false, "kinetic_energy": "I 72%, O 28%", "motion": "shifts IO₃ groups"}, {"frequency_cm-1": 119, "symmetry": "Eg", "relative_intensity": null, "raman_active": true, "kinetic_energy": "I 67%, O 32%", "motion": "shifts IO₃ groups"}, {"frequency_cm-1": 127, "symmetry": "Au (∥ c)", "relative_intensity": 2, "raman_active": false, "kinetic_energy": "O 55%, Sn 27%"}, {"frequency_cm-1": 133, "symmetry": "Ag", "relative_intensity": null, "raman_active": true, "kinetic_energy": "I 65%, O 28%", "motion": "shifts IO₃ groups"}, {"frequency_cm-1": 137, "symmetry": "Au (∥ c)", "relative_intensity": 0, "raman_active": false, "kinetic_energy": "I 50%, O 46%"}, {"frequency_cm-1": 144, "symmetry": "Ag", "relative_intensity": null, "raman_active": true, "kinetic_energy": "O 97%", "motion": "turns IO₃ groups"}, {"frequency_cm-1": 152, "symmetry": "Eu (⊥ c)", "relative_intensity": 7, "raman_active": false, "kinetic_energy": "O 69%, Sn 16%", "motion": "turns IO₃ groups"}, {"frequency_cm-1": 165, "symmetry": "Eg", "relative_intensity": null, "raman_active": true, "kinetic_energy": "O 78%, I 18%", "motion": "turns IO₃ groups"}, {"frequency_cm-1": 170, "symmetry": "Ag", "relative_intensity": null, "raman_active": true, "kinetic_energy": "O 85%", "motion": "turns IO₃ groups"}, {"frequency_cm-1": 181, "symmetry": "Eu (⊥ c)", "relative_intensity": 0, "raman_active": false, "kinetic_energy": "O 69%, I 17%", "motion": "turns IO₃ groups"}, {"frequency_cm-1": 190, "symmetry": "Au (∥ c)", "relative_intensity": 0, "raman_active": false, "kinetic_energy": "O 77%, I 16%", "motion": "turns IO₃ groups"}, {"frequency_cm-1": 197, "symmetry": "Eg", "relative_intensity": null, "raman_active": true, "kinetic_energy": "O 85%", "motion": "turns IO₃ groups"}, {"frequency_cm-1": 210, "symmetry": "Eu (⊥ c)", "relative_intensity": 3, "raman_active": false, "kinetic_energy": "O 71%, I 15%", "motion": "turns IO₃ groups"}, {"frequency_cm-1": 248, "symmetry": "Ag", "relative_intensity": null, "raman_active": true, "kinetic_energy": "O 96%", "motion": "turns IO₃ groups"}, {"frequency_cm-1": 257, "symmetry": "Eg", "relative_intensity": null, "raman_active": true, "kinetic_energy": "O 89%", "motion": "turns IO₃ groups"}, {"frequency_cm-1": 267, "symmetry": "Au (∥ c)", "relative_intensity": 0, "raman_active": false, "kinetic_energy": "O 80%, Sn 16%"}, {"frequency_cm-1": 282, "symmetry": "Eu (⊥ c)", "relative_intensity": 11, "raman_active": false, "kinetic_energy": "O 77%, Sn 18%"}, {"frequency_cm-1": 302, "symmetry": "Au (∥ c)", "relative_intensity": 3, "raman_active": false, "kinetic_energy": "O 88%", "motion": "bends IO₃ groups"}, {"frequency_cm-1": 309, "symmetry": "Eg", "relative_intensity": null, "raman_active": true, "kinetic_energy": "O 91%", "motion": "bends IO₃ groups"}, {"frequency_cm-1": 317, "symmetry": "Eu (⊥ c)", "relative_intensity": 11, "raman_active": false, "kinetic_energy": "O 89%", "motion": "bends IO₃ groups"}, {"frequency_cm-1": 338, "symmetry": "Ag", "relative_intensity": null, "raman_active": true, "kinetic_energy": "O 94%", "motion": "bends IO₃ groups"}, {"frequency_cm-1": 349, "symmetry": "Ag", "relative_intensity": null, "raman_active": true, "kinetic_energy": "O 82%, I 18%", "motion": "bends IO₃ groups"}, {"frequency_cm-1": 355, "symmetry": "Eu (⊥ c)", "relative_intensity": 17, "raman_active": false, "kinetic_energy": "O 83%", "motion": "bends IO₃ groups"}, {"frequency_cm-1": 359, "symmetry": "Eg", "relative_intensity": null, "raman_active": true, "kinetic_energy": "O 90%", "motion": "bends IO₃ groups"}, {"frequency_cm-1": 384, "symmetry": "Au (∥ c)", "relative_intensity": 4, "raman_active": false, "kinetic_energy": "O 91%", "motion": "bends IO₃ groups"}, {"frequency_cm-1": 422, "symmetry": "Ag", "relative_intensity": null, "raman_active": true, "kinetic_energy": "O 94%", "motion": "bends IO₃ groups"}, {"frequency_cm-1": 424, "symmetry": "Eg", "relative_intensity": null, "raman_active": true, "kinetic_energy": "O 91%", "motion": "bends IO₃ groups"}, {"frequency_cm-1": 430, "symmetry": "Eu (⊥ c)", "relative_intensity": 10, "raman_active": false, "kinetic_energy": "O 83%", "motion": "bends IO₃ groups"}, {"frequency_cm-1": 449, "symmetry": "Au (∥ c)", "relative_intensity": 6, "raman_active": false, "kinetic_energy": "O 75%", "motion": "bends IO₃ groups"}, {"frequency_cm-1": 649, "symmetry": "Eg", "relative_intensity": null, "raman_active": true, "kinetic_energy": "O 94%", "motion": "stretches I–O antisymmetrically"}, {"frequency_cm-1": 697, "symmetry": "Eu (⊥ c)", "relative_intensity": 100, "raman_active": false, "kinetic_energy": "O 93%", "motion": "stretches I–O antisymmetrically"}, {"frequency_cm-1": 718, "symmetry": "Au (∥ c)", "relative_intensity": 6, "raman_active": false, "kinetic_energy": "O 94%", "motion": "stretches I–O antisymmetrically"}, {"frequency_cm-1": 738, "symmetry": "Au (∥ c)", "relative_intensity": 65, "raman_active": false, "kinetic_energy": "O 89%", "motion": "stretches I–O antisymmetrically"}, {"frequency_cm-1": 739, "symmetry": "Ag", "relative_intensity": null, "raman_active": true, "kinetic_energy": "O 90%", "motion": "stretches I–O antisymmetrically"}, {"frequency_cm-1": 760, "symmetry": "Eu (⊥ c)", "relative_intensity": 6, "raman_active": false, "kinetic_energy": "O 86%", "motion": "stretches I–O antisymmetrically"}, {"frequency_cm-1": 765, "symmetry": "Eg", "relative_intensity": null, "raman_active": true, "kinetic_energy": "O 88%", "motion": "stretches I–O"}, {"frequency_cm-1": 767, "symmetry": "Ag", "relative_intensity": null, "raman_active": true, "kinetic_energy": "O 89%", "motion": "stretches I–O"}, {"frequency_cm-1": 796, "symmetry": "Eu (⊥ c)", "relative_intensity": 5, "raman_active": false, "kinetic_energy": "O 92%", "motion": "stretches I–O"}, {"frequency_cm-1": 809, "symmetry": "Au (∥ c)", "relative_intensity": 1, "raman_active": false, "kinetic_energy": "O 92%", "motion": "stretches I–O"}, {"frequency_cm-1": 821, "symmetry": "Ag", "relative_intensity": null, "raman_active": true, "kinetic_energy": "O 94%", "motion": "stretches I–O"}, {"frequency_cm-1": 823, "symmetry": "Eg", "relative_intensity": null, "raman_active": true, "kinetic_energy": "O 90%", "motion": "stretches I–O"}]}, "structure": {"cell": {"a": 11.523, "c": 11.563}, "sites": [["Rb", "6c", 0, 0, 0.334], ["Sn", "3a", 0, 0, 0], ["I", "18f", 0.0177, 0.4033, 0.7786], ["O", "18f", 0.043, 0.5733, 0.3588], ["O", "18f", 0.0637, 0.1589, 0.1116], ["O", "18f", 0.0669, 0.5433, 0.1223]], "relaxed_in": "r²SCAN", "starting_structure": "a calculated one from the Materials Cloud three-dimensional crystals database, as copied in the data set Massive Atomic Diversity"}, "ground_state": {"method": "r²SCAN", "program": "dft", "energy_above_hull_meV_per_atom": 0, "magnetic_order": "none"}, "notes_on_the_results": {"notes": ["The Born charges, as means over directions and each element's atoms, are 1.33 for Rb, 5.00 for Sn, 4.02 for I and −1.77 for O. A line's dipole needn't follow from the mean Born charges, since their principal values run from 2.79 to 5.01 for I and from −3.51 to −0.88 for O."]}, "run_times": {"this_property": ["r²SCAN DFPT Γ-point phonons, permittivity and Born charges with their ground state (27 atoms, 3×3×3 k-mesh, further k-points of its own for the field's response): 61 s on 16 vCPUs (AMD EPYC)."]}}